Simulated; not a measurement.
{"formula": "C14H16FN5O3", "space_group": "P-1", "property": "band gap", "method": {"name": "HSE06, without phonons or spin–orbit coupling, but for the values that name the coupling", "program": "dft", "known_error": ""}, "notes": ["Coordinates of k are in the reciprocal axes of the conventional cell."], "values": {"band_gap_eV": 3.25, "gap_type": "indirect, but nearly direct", "valence_top_at": "zone-boundary point k = (0, 0.5, 0)", "conduction_bottom_at": "Γ", "least_direct_gap_eV": 3.27, "least_direct_gap_at": "zone-boundary point k = (0, 0.5, 0)", "band_gap_with_spin_orbit_eV": 3.25}, "structure": {"cell": {"a": 7.853, "b": 10.095, "c": 10.482, "alpha": 60.92, "beta": 69.55, "gamma": 72.77}, "sites": [["C", "2i", 0.0651, 0.1758, 0.1889], ["C", "2i", 0.0785, 0.2459, 0.2723], ["C", "2i", 0.1383, 0.2454, 0.032], ["C", "2i", 0.1656, 0.3749, 0.204], ["C", "2i", 0.1913, 0.7578, 0.5361], ["C", "2i", 0.1818, 0.3513, 0.4471], ["C", "2i", 0.2162, 0.3755, 0.9621], ["C", "2i", 0.2305, 0.444, 0.0454], ["C", "2i", 0.2505, 0.5752, 0.2142], ["C", "2i", 0.3052, 0.5871, 0.966], ["C", "2i", 0.3022, 0.6545, 0.0607], ["C", "2i", 0.3264, 0.2157, 0.4934], ["C", "2i", 0.3235, 0.357, 0.5091], ["C", "2i", 0.3681, 0.8001, 0.0048], ["H", "2i", 0.0447, 0.3403, 0.5201], ["H", "2i", 0.083, 0.0104, 0.8656], ["H", "2i", 0.0459, 0.9954, 0.6212], ["H", "2i", 0.1265, 0.9166, 0.1635], ["H", "2i", 0.2024, 0.6429, 0.545], ["H", "2i", 0.2474, 0.8353, 0.4202], ["H", "2i", 0.2667, 0.4284, 0.8408], ["H", "2i", 0.2646, 0.7504, 0.6112], ["H", "2i", 0.263, 0.621, 0.2843], ["H", "2i", 0.2805, 0.1152, 0.5922], ["H", "2i", 0.2747, 0.3554, 0.6202], ["H", "2i", 0.4235, 0.8216, 0.794], ["H", "2i", 0.4204, 0.1012, 0.7428], ["H", "2i", 0.4356, 0.1967, 0.4039], ["H", "2i", 0.4328, 0.424, 0.4324], ["H", "2i", 0.4626, -0.0132, 0.1302], ["O", "2i", -0.0001, 0.1798, 0.4243], ["O", "2i", 0.3669, 0.6447, 0.8258], ["O", "2i", 0.3778, 0.8474, 0.0917], ["N", "2i", 0.0084, 0.0566, 0.7878], ["N", "2i", 0.0261, 0.9477, 0.7346], ["N", "2i", 0.1897, 0.4396, 0.2871], ["N", "2i", 0.4161, 0.8785, 0.8546], ["N", "2i", 0.5095, 1.0045, 0.7862], ["F", "2i", 0.1251, 0.1856, 0.9452]], "relaxed_in": "r²SCAN+rVV10", "starting_structure": "a measured one from the Crystallography Open Database"}, "ground_state": {"method": "r²SCAN+rVV10", "program": "dft", "energy_above_hull_meV_per_atom": 309, "band_gap_eV": 2.51, "magnetic_order": "none"}, "notes_on_the_results": {"notes": ["Spin–orbit coupling doesn't change the gap in r²SCAN on this structure, and so is taken not to change HSE06's.", "The remaining notes are on the crystal's structure and ground state.", "Its volume ends 7% smaller than in the measured structure from which it began. The calculation leaves out thermal and zero-point expansion."]}, "run_times": {"this_property": ["HSE06 single point with band energies (78 atoms, 12 k-points, bands at 6 k-points): 80 s on 32 vCPUs (Intel Xeon).", "r²SCAN single point, 2 runs (78 atoms): 12 s (3×3×3 k-mesh) and 20 s (64 k-points) on 16 vCPUs (AMD EPYC).", "r²SCAN single point with band energies, 2 runs (78 atoms, 3×3×3 k-mesh): 25 s (bands at 64 k-points) and 56 s (bands at 14 k-points) on 16 vCPUs.", "r²SCAN+SOC single point with band energies (78 atoms, 3×3×3 k-mesh, with a search for the band edges over many further k-points): 34 s on 16 vCPUs (AMD EPYC).", "Together these used 82 vCPU-minutes.", "Of these, the runs added for a study of the band edges with spin–orbit coupling (methods run: r²SCAN, r²SCAN+SOC) used 39 vCPU-minutes.", "A calculation may also rest on runs that weren't added for it."]}}